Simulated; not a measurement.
{"formula": "Fr2FeSe2", "space_group": "Ibam", "property": "Bader charges", "method": {"name": "r²SCAN+rVV10, with Bader's analysis of the density", "program": "our DFT code", "known_error": "In our tests on over 100 crystals, our DFT code's and VASP's mean charges of an element differed by 0.01 e in the median, and by about 0.3 e at most, in perchlorates, where our DFT code's match a calculation with all the electrons."}, "notes": ["A Bader charge is not an oxidation state: in a salt it's usually smaller, and in an alloy it also counts how the atoms share the space.", "Our own script averages the atoms' charges, and gives any maximum of the density on a bond between two like atoms of a non-metal or metalloid to those atoms.", "The values leave out spin–orbit coupling.", "The remaining notes are on the crystal's structure and ground state.", "Nearly all the compounds of Fr from which the hull is built are copies of like elements' compounds, so a missing competing phase is likelier than usual.", "Without a U, the gap in r²SCAN+rVV10 of a compound with moments on an open d shell can be several times too narrow.", "r²SCAN+rVV10 can choose the wrong magnetic order, or give one to a crystal that really has none.", "r²SCAN puts the magnetic metals Cr, Fe and Co too low in energy beside many of their compounds, so this crystal's energy above the hull may be too high."], "caution": "The crystal's structure or ground state is in some doubt; see the notes after the results.", "structure": {"cell": {"a": 7.6, "b": 14.587, "c": 6.495}, "sites": [["Fr", "8j", 0.1653, 0.3491, 0], ["Fe", "4a", 0, 0, 0.25], ["Se", "8j", 0.1723, 0.0922, 0]], "relaxed_in": "r²SCAN+rVV10", "starting_structure": "a guess, made by putting other elements into another crystal's structure, with its cell estimated from like compounds, by learned potentials and a fit to DFT's volumes"}, "values": {"mean_charges_e": {"Fr": 0.76, "Fe": 0.87, "Se": -1.2}, "mean_basin_volumes_Å3": {"Fr": 43.6, "Fe": 13.8, "Se": 39.2}}, "ground_state": {"method": "r²SCAN+rVV10", "program": "our DFT code", "energy_above_hull_meV_per_atom": 30, "magnetic_order": "ferromagnetic", "kind_of_order_is_decided_in_this_method": false}, "notes_on_the_results": {"notes": ["The remaining notes are on the crystal's structure and ground state.", "The magnetic order is undecided, since the lowest states are too close to rank with confidence.", "The gap depends on the order: in r²SCAN+rVV10 and on the same k-points, another state, with opposed spins and no net moment, has a gap that is 0.06 eV wider."]}, "run_times": {"this_property": ["Our DFT code, r²SCAN+rVV10 single point with Bader charges (10 atoms, 120 k-points, spin-polarised): 46 s on 16 vCPUs (Intel Xeon)."]}}